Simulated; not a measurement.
{"formula": "Ba2Ca2Ni3C5", "space_group": "C2/m", "property": "relaxed structure and formation energy", "method": {"name": "r²SCAN", "program": "dft", "known_error": "On alloys and other crystals with few anions or none in our tests, it missed measured formation enthalpies by 0.05 eV per atom and volumes by 1.5% on average. Its competing phases and elements may have used one too. Put on one zero, their energies agreed within 0.13 meV per atom in nine of ten, but about one magnetic run in fifty ended in another state."}, "notes": ["A learned potential took the relaxation's first steps, and DFT finished it. No distortion of lower symmetry was looked for, except any that an order of spins or orbitals brings, so the crystal may be unstable against one.", "The hull is built from a list of measured and predicted phases of these elements, in the same method. Most of those were relaxed by a learned potential and then loosely by DFT, which in a few left the potential's cell as it was.", "In our tests the cohesive energies of 22 transition metals missed by 0.4 eV per atom on average, and a compound carries its elements' errors in proportion.", "The states at the Fermi level are averaged over about 0.1 eV.", "A label such as Ni1 counts that element's sites, in the structure's order.", "Our list of phases has no other structure of this formula, so none was compared."], "values": {"formation_energy_eV_per_atom": -0.203, "energy_above_hull_meV_per_atom": 9, "cohesive_energy_eV_per_atom": 5.23, "band_gap_eV": 0.0, "states_at_fermi_level_per_eV_per_atom": 0.16, "unenhanced_sommerfeld_coefficient_mJ_per_K2_per_mol_of_atoms": 0.38, "density_g_per_cm3": 4.55, "volume_Å3_per_atom": 17.96, "magnetic_order": "none", "dimensions_of_bonding": 3, "is_polar": false, "nearest_neighbours_Å": {"C–C": 1.29, "Ni–C": 1.8, "Ca–C": 2.58, "Ba–C": 2.88}, "neighbours": {"Ba": "5 C (1 at 2.88, 2 at 2.93 and 2 at 3.08 Å) [2 more C at 3.44 Å]", "Ca": "5 C (3 at 2.58 and 2 at 2.89 Å)", "Ni1": "2 C at 1.94 Å (180° apart) and 4 Ni at 2.65 Å", "Ni2": "2 C at 1.80 and 1.81 Å (178° apart) and 2 Ni at 2.65 Å", "C1": "4 Ni (2 at 1.81 and 2 at 1.94 Å) and 2 Ca at 2.58 Å", "C2": "1 C at 1.29 Å, 3 Ba (1 at 2.88 and 2 at 3.08 Å) and 2 Ca at 2.89 Å", "C3": "1 C at 1.29 Å, 1 Ni at 1.80 Å (C–C–Ni 177°), 2 Ca at 2.58 Å and 2 Ba at 2.93 Å"}, "shortest_distances_of_other_pairs_Å": {"Ca–Ni": 2.96, "Ba–Ni": 3.17, "Ba–Ba": 3.6, "Ca–Ca": 3.74, "Ba–Ca": 3.85}, "lowest_mixture_of_other_formulas": [{"formula": "CaNiC2", "space_group": "Cc", "share_of_atoms": 0.667, "formation_energy_eV_per_atom": -0.273, "structure_is_from": "our own calculations"}, {"formula": "Ba2NiC2", "space_group": "P-3m1", "share_of_atoms": 0.208, "formation_energy_eV_per_atom": -0.143, "structure_is_by_analogy": true}, {"formula": "Ba2Ni3", "space_group": "P-3m1", "share_of_atoms": 0.069, "formation_energy_eV_per_atom": -0.018, "structure_is_from": "OQMD"}, {"formula": "Ba", "share_of_atoms": 0.056}], "energy_above_that_mixture_meV_per_atom": 9}, "structure": {"cell": {"a": 11.418, "b": 3.873, "c": 10.491, "beta": 111.72}, "sites": [["Ba", "4i", 0.0872, 0, 0.3879], ["Ca", "4i", 0.2624, 0, 0.853], ["Ni", "2a", 0, 0, 0], ["Ni", "4i", 0.4439, 0, 0.1399], ["C", "2b", 0, 0.5, 0], ["C", "4i", 0.3314, 0, 0.366], ["C", "4i", 0.3823, 0, 0.2748]], "relaxed_in": "r²SCAN", "before_relaxation": {"source": "a calculated one, made by putting other elements into a structure from the Materials Project or the Crystallography Open Database and relaxing it with the learned potential PET-OMat", "space_group": "C2/m", "cell": {"a": 11.709, "b": 3.881, "c": 10.426, "beta": 112.77}, "sites": [["Ba", "4i", 0.0881, 0, 0.3859], ["Ca", "4i", 0.2632, 0, 0.851], ["Ni", "2a", 0, 0, 0], ["Ni", "4i", 0.4424, 0, 0.1395], ["C", "2b", 0, 0.5, 0], ["C", "4i", 0.3309, 0, 0.3667], ["C", "4i", 0.3821, 0, 0.2766]]}}, "notes_on_the_results": {"notes": ["Through its 5 C, Ba shares edges with 4 Ba and 2 Ca, and corners with 6 Ca. Through its 5 C, Ca shares edges with 2 Ba and 2 Ca, and corners with 6 Ba and 1 Ca (Ca–C–Ca 180°). That count leaves out Ni.", "The formation energy is relative to bcc Ba, fcc Ca, ferromagnetic fcc Ni and graphite.", "No lower state came from starting with parallel or opposed spins.", "It has no gap, as the valence and conduction bands overlap, by at least 0.43 eV."]}, "run_times": {"relaxation_and_ground_state": ["r²SCAN single point, 4 runs (12 atoms): from 14 s (162 k-points, light settings) to 17 s (48 k-points, spin-polarised) on 4 vCPUs (AMD EPYC), summing to 60 s.", "r²SCAN single point, 7 runs: from 9 s (12 atoms, 162 k-points, spin-polarised, light settings) to 31 s (24 atoms, 90 k-points, spin-polarised, light settings) on 16 vCPUs (AMD EPYC), summing to 1.9 min.", "r²SCAN relaxation (12 atoms, 180 k-points, 6 steps): 14 s on 16 vCPUs (AMD EPYC).", "r²SCAN single point with band energies, 2 runs (12 atoms, 200 k-points): 9 s (bands at 23 k-points) and 24 s (bands at 315 k-points) on 16 vCPUs.", "Together these used 47 vCPU-minutes."]}}